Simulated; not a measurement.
{"property": "binding energies and charge levels of a defect pair", "host": "monoclinic HfO₂", "formula": "HfO2", "space_group": "P2_1/c", "defect": "Si on a site of Hf next to Sr on a site of Hf", "symbol": "Si_Hf–Sr_Hf", "method": "The defects' values and the gaps are calculated by DFT, and not measured. The main ones are the hybrid HSE06's, with PBE0's and r²SCAN's beside them where those were obtained. The program is the DFT code, a plane-wave PAW code, at 420 eV, with one mean-value k-point in each supercell. In every functional the cell is held at r²SCAN's lattice, and the host's sites and the distances between them are r²SCAN's. At each charge r²SCAN relaxed many starts in the small cell (sites, bonds made or broken, spins and random moves), and the best of those in the main cell. HSE06 then relaxed the best few at the charges that might be stable, with further starts where a carrier might settle on one atom. PBE0, whose gap is wider, relaxed HSE06's lowest states again. Charged cells have Kumagai and Oba's correction (Phys. Rev. B 89, 195205), by our own code, with the static permittivity. Band edges are the perfect crystal's in the same functional, a hybrid's from a coarse mesh plus r²SCAN's change to a fine one, and they aren't shifted to the measured gap. As a check of the size, r²SCAN's lowest structures were relaxed again in the large cell. There is no spin–orbit coupling, dispersion term or vibrational energy. Each run's spin is collinear and fixed. Open shells with no net spin were tried only on dangling bonds in a covalent crystal, or where some moments had turned over by themselves. Holes on separate anions were mostly tried only with parallel spins, so their net spin is undecided.", "known_error": "Against 60 measured levels of pairs, most of them in Si and none a deep one in an oxide, this method's HSE06 missed by 0.09 eV on average and by at most 0.42, so close levels or spins may be in the wrong order, and 14 of the 60 came out metastable or at or beyond a band's edge. Against 18 measured binding energies HSE06 missed by 0.21 eV on average and by at most 0.74, nearly always binding too strongly. Other functionals' values weren't checked against measurements. Levels in wide-gap oxides and nitrides are probably less sure, since they move with the share of exact exchange. The large cell moved about 95% of r²SCAN's levels and bindings by 0.09 eV or less, though it tends to move a layered host's further. Searching 61 defects again, with three times the random moves, found a lower state in HSE06 for 5 of them, by 0.2 to 0.5 eV, and at 7 of 183 stable charges.", "definitions": "The two parts are nearest neighbours of their kinds of site, and an interstitial lies beside its partner or on an atom beside it. A binding energy is the separate parts' energy less the pair's, so it's positive where they attract. At a fixed charge the parts share it in the cheapest way that their counted states allow, which may leave a hole (h⁺) or an electron (e⁻) to the crystal. At a given Fermi level each has its own stable charge, and electrons come and go at that level. A neutral defect is the lowest of its neutral state and its charged ones with their carriers given to the crystal, at the band's edge or self-trapped. Each charge has the lowest sites, shape and spin that were found for it, so a level may join states on unlike sites. Levels are thermodynamic. Stable charges, structures and unlabelled values are HSE06's. A level at or just beyond an edge is of a localised state, and may lie inside the real gap, above all where HSE06's is too narrow. Another functional's values are for the same charges, from its own valence band, and may lie outside its own gap. They're left out where no such state was obtained in it, or its lowest isn't counted. A state isn't counted if a carrier has over 30% of its weight spread on the far half of the atoms, so shallow, hydrogen-like levels are missing, and such a donor or acceptor shows as charged across the gap. Nor is one in which the host breaks down at an extreme charge, by joining its anions with more holes than the parts bring or by further atoms leaving their sites, though most that have a milder charge's shape do count, as do most pairs with v_O at +2. Such states weren't searched in full. A state's energy is its cell's less the perfect cell's, with its electrons exchanged at the valence band's top and no reservoir for its atoms. Its nearest atoms are in Å from its middle. An atom's moment is the spin in its share of the cell, which can be a neighbour's dangling bond's. A small v is a vacancy.", "notes_with_values_in_HSE06_unless_they_name_another_method": ["Some of these results are doubtful; see the notes after them."], "band_gap_eV": {"HSE06": 5.69, "PBE0": 6.45, "r2SCAN": 4.59}, "binding_energies": {"at_fixed_charge": [{"reaction": "Si_Hf(+1) + Sr_Hf(0) → Si_Hf–Sr_Hf(+1)", "binding_eV": {"HSE06": 1.63}}, {"reaction": "Si_Hf(0) + Sr_Hf(0) → Si_Hf–Sr_Hf(0)", "binding_eV": {"HSE06": 1.82, "PBE0": 1.83, "r2SCAN": 1.83, "r2SCAN_in_the_large_cell": 1.78}}, {"reaction": "Si_Hf(0) + Sr_Hf(-2) → Si_Hf–Sr_Hf(-2)", "binding_eV": {"HSE06": 0.98, "PBE0": 0.99, "r2SCAN": 0.97, "r2SCAN_in_the_large_cell": 0.93}}, {"reaction": "Si_Hf(-2) + Sr_Hf(-2) → Si_Hf–Sr_Hf(-4)", "binding_eV": {"HSE06": -0.24, "PBE0": -0.23, "r2SCAN": -0.23, "r2SCAN_in_the_large_cell": -0.28}}], "by_fermi_level_in_HSE06": [{"fermi_level": "the host's own trapped hole's", "reaction": "Si_Hf(+1) + Sr_Hf(+2) + 2 e⁻ → Si_Hf–Sr_Hf(+1)", "binding_eV": {"HSE06": 0.87}}, {"fermi_level": "mid-gap", "reaction": "Si_Hf(0) + Sr_Hf(-2) → Si_Hf–Sr_Hf(-2)", "binding_eV": {"HSE06": 0.98}}, {"fermi_level": "the conduction band's bottom", "reaction": "Si_Hf(-2) + Sr_Hf(-2) → Si_Hf–Sr_Hf(-4)", "binding_eV": {"HSE06": -0.24}}], "between_neutral_defects_in_HSE06": {"binding_eV": {"HSE06": 1.82}, "with_their_carriers_in_the_crystal": []}}, "stable_charges_in_HSE06": [1, 0, -2, -4], "charge_transition_levels": [{"transition": "(+1/0)", "above_valence_band_eV": {"HSE06": 0.51}, "below_conduction_band_in_HSE06_eV": 5.18}, {"transition": "(0/-2)", "above_valence_band_eV": {"HSE06": 1.63, "PBE0": 2.01, "r2SCAN": 0.84, "r2SCAN_in_the_large_cell": 0.85}, "below_conduction_band_in_HSE06_eV": 4.06}, {"transition": "(-2/-4)", "above_valence_band_eV": {"HSE06": 5.46, "PBE0": 5.85, "r2SCAN": 4.71, "r2SCAN_in_the_large_cell": 4.73}, "below_conduction_band_in_HSE06_eV": 0.23}], "levels_of_metastable_charges_between": [{"transition": "(0/-1)", "above_valence_band_eV": {"HSE06": 1.76, "r2SCAN": 0.77}, "below_conduction_band_in_HSE06_eV": 3.93}, {"transition": "(-1/-2)", "above_valence_band_eV": {"HSE06": 1.5, "r2SCAN": 0.9}, "below_conduction_band_in_HSE06_eV": 4.18}, {"transition": "(-2/-3)", "above_valence_band_eV": {"HSE06": 5.51, "r2SCAN": 4.69}, "below_conduction_band_in_HSE06_eV": 0.18}, {"transition": "(-3/-4)", "above_valence_band_eV": {"HSE06": 5.4, "r2SCAN": 4.73}, "below_conduction_band_in_HSE06_eV": 0.28}], "parts_alone": {"Si_Hf": {"stable_charges_in_HSE06": [1, 0, -1, -2], "charge_transition_levels": [{"transition": "(+1/0)", "above_valence_band_eV": {"HSE06": 0.7, "PBE0": 1.07, "r2SCAN": 0.11, "r2SCAN_in_the_large_cell": 0.09}, "below_conduction_band_in_HSE06_eV": 4.99}, {"transition": "(0/-1)", "above_valence_band_eV": {"HSE06": 4.7, "PBE0": 5.1, "r2SCAN": 3.89, "r2SCAN_in_the_large_cell": 3.93}, "below_conduction_band_in_HSE06_eV": 0.98}, {"transition": "(-1/-2)", "above_valence_band_eV": {"HSE06": 4.99, "PBE0": 5.39, "r2SCAN": 4.33, "r2SCAN_in_the_large_cell": 4.33}, "below_conduction_band_in_HSE06_eV": 0.69}]}, "Sr_Hf": {"stable_charges_in_HSE06": [2, 1, 0, -2], "charge_transition_levels": [{"transition": "(+2/+1)", "above_valence_band_eV": {"HSE06": 0.38, "PBE0": 0.76, "r2SCAN": -0.19, "r2SCAN_in_the_large_cell": -0.18}, "below_conduction_band_in_HSE06_eV": 5.3}, {"transition": "(+1/0)", "above_valence_band_eV": {"HSE06": 0.59, "PBE0": 0.97, "r2SCAN": -0.08, "r2SCAN_in_the_large_cell": -0.08}, "below_conduction_band_in_HSE06_eV": 5.1}, {"transition": "(0/-2)", "above_valence_band_eV": {"HSE06": 1.21, "PBE0": 1.59, "r2SCAN": 0.41, "r2SCAN_in_the_large_cell": 0.42}, "below_conduction_band_in_HSE06_eV": 4.48}], "levels_of_metastable_charges_between": [{"transition": "(0/-1)", "above_valence_band_eV": {"HSE06": 1.33, "PBE0": 1.72, "r2SCAN": 0.38, "r2SCAN_in_the_large_cell": 0.38}, "below_conduction_band_in_HSE06_eV": 4.36}, {"transition": "(-1/-2)", "above_valence_band_eV": {"HSE06": 1.08, "PBE0": 1.47, "r2SCAN": 0.44, "r2SCAN_in_the_large_cell": 0.46}, "below_conduction_band_in_HSE06_eV": 4.6}]}}, "states": [{"method": "HSE06", "charge": 1, "stable_for_fermi_levels_eV": [0.0, 0.51], "net_spin_μB": 1, "structure": "One O lies between the sites, with 1 O at 1.44 Å, 1 Si at 1.81 Å, 2 Hf at 2.41 to 2.86 Å and 1 Sr at 2.91 Å. One Si lies 0.56 Å from a 7-fold site of Hf, with 5 O at 1.65 to 1.81 Å. One Sr lies 0.35 Å from a 7-fold site of Hf, with 7 O at 2.29 to 2.91 Å. A 3-fold site of O is empty, 1.19 Å from the O, 2.45 Å from the Si and 1.73 Å from the Sr. Its largest moments, in μB, are 0.71 on O and 0.23 on O.", "energy_eV": {"HSE06": 27270.695}, "of_which_Kumagai_Oba_correction_eV": -0.174, "nearest_atoms": ["O -0.91 -0.09 -0.37", "Si -0.88 -1.60 0.62", "Sr 1.62 1.28 0.05", "O -2.07 0.02 -1.23", "O 0.66 -2.20 0.62", "O -1.95 -2.54 1.58", "O -0.34 -0.53 1.97", "O -1.60 -2.44 -0.81", "O 2.64 -0.15 1.51", "O 0.77 3.40 0.54", "Hf -0.60 1.16 -2.40", "O 1.06 2.13 -2.10", "O 3.06 -0.18 -1.26", "O 3.02 2.59 1.70", "O 3.50 2.65 -1.10", "O -2.79 0.13 1.51", "O 0.57 -0.45 -2.88", "O -1.61 2.59 -1.01", "Hf -3.25 1.51 0.04", "O 0.18 5.55 -0.27"], "next_state_found": {"method": "HSE06", "higher_by_eV": {"HSE06": 1.06}, "net_spin_μB": 3, "structure": "One Si lies 0.48 Å from a 7-fold site of Hf, with 5 O at 1.66 to 1.85 Å. One Sr lies 0.41 Å from a 7-fold site of Hf, with 7 O at 2.28 to 2.65 Å. Those two atoms are 3.71 Å apart. Its largest moments, in μB, are 0.82 on O, 0.68 on O, 0.48 on O, 0.47 on O and 0.28 on O."}}, {"method": "HSE06", "charge": 0, "stable_for_fermi_levels_eV": [0.51, 1.63], "net_spin_μB": 0, "structure": "One O lies between the sites, with 1 O at 1.44 Å, 1 Si at 1.80 Å, 2 Hf at 2.41 to 2.86 Å and 1 Sr at 2.91 Å. One Si lies 0.56 Å from a 7-fold site of Hf, with 5 O at 1.65 to 1.81 Å. One Sr lies 0.35 Å from a 7-fold site of Hf, with 7 O at 2.26 to 2.91 Å. A 3-fold site of O is empty, 1.20 Å from the O, 2.45 Å from the Si and 1.72 Å from the Sr.", "energy_eV": {"HSE06": 27271.2}, "of_which_Kumagai_Oba_correction_eV": 0, "nearest_atoms": ["O -0.92 -0.09 -0.36", "Si -0.88 -1.60 0.62", "Sr 1.63 1.27 0.04", "O -2.07 0.02 -1.22", "O 0.65 -2.19 0.62", "O -1.94 -2.54 1.58", "O -0.34 -0.53 1.98", "O -1.60 -2.43 -0.81", "O 0.70 3.22 0.71", "O 2.65 -0.16 1.52", "Hf -0.60 1.17 -2.40", "O 1.06 2.13 -2.11", "O 3.08 -0.19 -1.27", "O 3.07 2.58 1.69", "O 3.51 2.65 -1.10", "O -2.79 0.13 1.51", "O 0.57 -0.45 -2.86", "O -1.61 2.59 -1.02", "Hf -3.23 1.53 0.05"], "next_state_found": {"method": "HSE06", "higher_by_eV": {"HSE06": 0.07}, "net_spin_μB": 0, "structure": "One O lies between the sites, with 1 O at 1.44 Å, 1 Si at 1.81 Å, 1 Hf at 2.35 Å and 1 Sr at 2.78 Å. One Sr lies 0.43 Å from a 7-fold site of Hf, with 8 O at 2.26 to 3.01 Å. One Si lies 0.66 Å from a 7-fold site of Hf, with 5 O at 1.66 to 1.87 Å. A 3-fold site of O is empty, 1.33 Å from the O, 1.63 Å from the Sr and 2.60 Å from the Si."}}, {"method": "HSE06", "charge": -1, "stable_for_fermi_levels_eV": null, "net_spin_μB": 1, "structure": "One Si lies 0.46 Å from a 7-fold site of Hf, with 5 O at 1.66 to 1.84 Å. One Sr lies 0.36 Å from a 7-fold site of Hf, with 7 O at 2.27 to 2.62 Å. Those two atoms are 3.74 Å apart. Its largest moments, in μB, are 0.50 on O and 0.46 on O.", "energy_eV": {"HSE06": 27272.957}, "of_which_Kumagai_Oba_correction_eV": 0.36}, {"method": "HSE06", "charge": -2, "stable_for_fermi_levels_eV": [1.63, 5.46], "net_spin_μB": 0, "structure": "One Si lies 0.56 Å from a 7-fold site of Hf, with 4 O at 1.61 to 1.71 Å. One Sr lies on a 7-fold site of Hf, with 7 O at 2.26 to 2.56 Å. Those two atoms are 3.04 Å apart.", "energy_eV": {"HSE06": 27274.46}, "of_which_Kumagai_Oba_correction_eV": 0.909, "nearest_atoms": ["Si -0.89 -0.10 -1.23", "Sr 0.89 0.10 1.23", "O 0.36 0.89 -0.98", "O -1.14 -0.76 0.27", "O -0.21 -1.47 -1.90", "O -1.91 0.88 -2.18", "O -0.18 1.97 1.93", "O 1.89 -1.38 2.70", "O 2.26 -1.42 -0.12", "O 2.26 1.37 2.91", "O 2.73 1.45 0.07", "O -2.66 -1.43 -2.80", "O -2.67 1.53 0.30"], "next_state_found": {"method": "HSE06", "higher_by_eV": {"HSE06": 0.09}, "net_spin_μB": 0, "structure": "One Si lies 0.42 Å from a 7-fold site of Hf, with 5 O at 1.67 to 1.86 Å. One Sr lies 0.32 Å from a 7-fold site of Hf, with 7 O at 2.28 to 2.58 Å. Those two atoms are 3.67 Å apart."}}, {"method": "HSE06", "charge": -3, "stable_for_fermi_levels_eV": null, "net_spin_μB": 1, "structure": "One Sr lies on a 7-fold site of Hf, with 7 O at 2.26 to 2.45 Å. One Si lies 0.59 Å from a 7-fold site of Hf, with 3 O at 1.64 to 1.67 Å. Those two atoms are 2.97 Å apart. Its largest moments, in μB, are 0.59 on Si.", "energy_eV": {"HSE06": 27279.969}, "of_which_Kumagai_Oba_correction_eV": 1.625}, {"method": "HSE06", "charge": -4, "stable_for_fermi_levels_eV": [5.46, 5.69], "net_spin_μB": 0, "structure": "One Si lies 0.54 Å from a 7-fold site of Hf, with 3 O at 1.69 to 1.85 Å. One Sr lies on a 7-fold site of Hf, with 7 O at 2.26 to 2.49 Å. Those two atoms are 3.73 Å apart.", "energy_eV": {"HSE06": 27285.372}, "of_which_Kumagai_Oba_correction_eV": 2.5, "nearest_atoms": ["Si -1.18 1.42 0.26", "Sr 1.18 -1.42 -0.26", "O 0.26 0.56 0.41", "O -0.50 2.84 -0.55", "O -0.90 2.00 1.99", "O -0.74 -2.51 -0.71", "O 2.01 -2.99 1.26", "O 0.43 -0.70 -2.44", "O 2.45 -3.04 -1.57", "O 2.93 -0.14 -1.41", "O 2.49 -0.22 1.48", "O -3.48 2.53 1.31", "O -2.93 -0.49 1.40", "O -2.95 2.44 -1.72", "O -2.46 -0.41 -1.52", "Hf 0.83 0.83 2.33"], "next_state_found": {"method": "HSE06", "higher_by_eV": {"HSE06": 0.18}, "net_spin_μB": 0, "structure": "One Si lies 0.48 Å from a 7-fold site of Hf, with 3 O at 1.75 to 1.76 Å. One Sr lies on a 7-fold site of Hf, with 7 O at 2.27 to 2.47 Å. Those two atoms are 3.03 Å apart."}}, {"method": "HSE06", "charge": -6, "stable_for_fermi_levels_eV": null, "net_spin_μB": 0, "structure": "One Si lies 0.59 Å from a 7-fold site of Hf, with 2 O at 1.70 to 1.75 Å and 1 Hf at 2.84 Å. One Sr lies on a 7-fold site of Hf, with 7 O at 2.26 to 2.46 Å. Those two atoms are 3.68 Å apart.", "energy_eV": {"HSE06": 27298.692}, "of_which_Kumagai_Oba_correction_eV": 4.805}], "search": {"charges_tried": [-6, -5, -4, -3, -2, -1, 0, 1], "r2SCAN_relaxations_in_the_small_cell": 461, "r2SCAN_relaxations_in_the_main_cell": 66, "HSE06_relaxations": 43}, "host_crystal": {"lattice": "relaxed in r²SCAN", "primitive_cell_Å": ["5.1140 0.0000 -0.0063", "0.0000 5.1815 0.0000", "-0.8642 0.0000 5.2243"], "atoms_Å": ["Hf 0.8923 0.2168 1.5230", "Hf 3.3574 4.9648 3.6950", "Hf 3.7896 2.8075 1.0828", "Hf 0.4602 2.3740 4.1351", "O -0.1845 3.8465 2.7241", "O 4.4343 1.3350 2.4938", "O 4.0022 1.2557 5.1060", "O 0.2476 3.9258 0.1120", "O 1.6318 0.8613 3.4243", "O 2.6180 4.3202 1.7937", "O 2.1859 3.4521 4.4058", "O 2.0639 1.7294 0.8121"], "static_permittivity_in_r2SCAN_xx_yy_zz": [19.8, 18.3, 15.0], "supercells": {"small": {"atoms": 96, "nearest_image_Å": 10.6}, "main": {"atoms": 144, "nearest_image_Å": 12.4, "matrix": [[-1, 2, -1], [1, 2, 1], [2, -1, -1]], "k_point": [0.23, -0.23, -0.208]}, "large": {"atoms": 288, "nearest_image_Å": 15.9}}}, "notes_on_the_results": {"notes_with_values_in_HSE06_unless_they_name_another_method": ["Si_Hf–Sr_Hf(+1) has more of the host's atoms off their sites than at -2, so its further carriers may be held by the rearranged host as much as by the defect.", "Si_Hf–Sr_Hf(+1) wasn't searched in full, and its shape wasn't carried to further charges.", "Si_Hf–Sr_Hf(0) has more of the host's atoms off their sites than at -2, so its further carriers may be held by the rearranged host as much as by the defect.", "Si_Hf–Sr_Hf(-4) has more electrons than such parts usually hold, near the conduction band, so some may be the host's own.", "Si_Hf(-2) has more electrons than such parts usually hold, near the conduction band, so some may be the host's own.", "Sr_Hf(+2) has more bonds between the host's anions than at -2, so its further holes may be held by the rearranged host as much as by the defect.", "Sr_Hf(+1) has more bonds between the host's anions than at -2, so its further holes may be held by the rearranged host as much as by the defect.", "Sr_Hf(0) has more of the host's atoms off their sites than at -2, so its further carriers may be held by the rearranged host as much as by the defect.", "In HSE06 the host traps a hole by itself, 0.10 eV from the band's edge, so a further one that a defect holds no more than 0.05 eV deeper isn't counted."]}, "run_times": ["search of many r²SCAN relaxations, four at a time, in the small cell, 11 runs (96 atoms): 2,207 to 4,415 s each on 16 vCPUs (AMD EPYC).", "r²SCAN relaxation, in the main cell, 68 runs: 79 to 584 s each on 8 vCPUs (AMD EPYC, Intel Xeon).", "HSE06 band edges, in the primitive cell (12 atoms): 17 s on 32 vCPUs (AMD EPYC).", "r²SCAN band edges, in the primitive cell, 2 runs (12 atoms): 8 to 42 s each on 32 vCPUs (AMD EPYC).", "HSE06 relaxation, in the main cell, 44 runs: 7 to 35 s each on one H100.", "r²SCAN relaxation, in the large cell: 94 s on 32 vCPUs (AMD EPYC).", "r²SCAN relaxation, in the large cell, 3 runs: 7 to 8 s each on one H100.", "PBE0 relaxation, in the main cell, 4 runs: 6 to 8 s each on one H100.", "PBE0 band edges, in the primitive cell (12 atoms): 15 s on 32 vCPUs (AMD EPYC)."]}